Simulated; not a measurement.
{"formula": "C9H9Cl2N3O3S", "space_group": "P-1", "property": "orbital make-up of the electronic states", "method": {"name": "r²SCAN+rVV10, with Löwdin's projections of the states", "program": "our DFT code", "known_error": "In our tests on 61 crystals, our DFT code and VASP agreed within 0.05 eV on a centre and 1 point on a share nine times in ten, but another choice of orbitals often changes a share by 10 to 60% of itself, and typically moves a centre by 0.1 eV, or by 0.3 for an early metal's d and 0.7 for a metal's p."}, "notes": ["Our DFT code projects the states on free atoms' orbitals, made orthogonal by Löwdin's method, and our own script averages over energy, so counts and shares are approximate.", "A shell's centre is the mean energy of the middle 80% of its filled states, over all its element's atoms, and its marks are the means around their 10% and 90% points. Its count includes its share of the bonds, so a formally empty shell has one too.", "Energies are from the valence-band top, and states are counted down to −12 eV. A shell may have gaps between its marks, so its centre is a mean and needn't be a level. Weight in a distant band can pull a mark far out, and the centre too.", "The shares of the highest filled and the lowest empty state are means over any states that are degenerate with them. Those within 0.3 eV can differ, since a flatter band nearby can outweigh that state.", "The rest of the states lies in shells that aren't named, such as most elements' outer s, or in no orbital, as between the atoms.", "The remaining notes are on the crystal's structure and ground state.", "In a crystal of molecules, the gap in r²SCAN+rVV10 was typically 35 to 45% narrower than by G₀W₀ in our tests."], "caution": "Some of these results are doubtful; see the notes after them.", "values": {"filled_shells": {"C 2p": {"electrons_per_atom": 2.7, "centre_eV": -4.81, "lower_mark_eV": -9.2, "upper_mark_eV": -0.8}, "H 1s": {"electrons_per_atom": 0.6, "centre_eV": -6.37, "lower_mark_eV": -10.5, "upper_mark_eV": -3.3}, "O 2p": {"electrons_per_atom": 4.9, "centre_eV": -2.59, "lower_mark_eV": -6.4, "upper_mark_eV": -0.5}, "N 2p": {"electrons_per_atom": 3.5, "centre_eV": -5.8, "lower_mark_eV": -11.4, "upper_mark_eV": -1.8}, "S 3p": {"electrons_per_atom": 1.4, "centre_eV": -5.96, "lower_mark_eV": -7.9, "upper_mark_eV": -3.7}, "Cl 3p": {"electrons_per_atom": 5.0, "centre_eV": -2.97, "lower_mark_eV": -6.3, "upper_mark_eV": -1.0}}, "shares_within_0.3_eV_of_the_valence_band_top_percent": {"C 2p": 61, "Cl 3p": 26, "O 2p": 9, "H 1s": 1, "S 3p": 1, "the rest": 2}, "shares_within_0.3_eV_of_the_conduction_band_bottom_percent": {"C 2p": 84, "Cl 3p": 3, "N 2p": 1, "O 2p": 1, "H 1s": 1, "S 3p": 1, "the rest": 8}, "shares_of_the_highest_filled_state_percent": {"C 2p": 66, "Cl 3p": 22, "O 2p": 8, "H 1s": 1, "S 3p": 1, "N 2p": 1, "the rest": 2}, "shares_of_the_lowest_empty_state_percent": {"C 2p": 81, "Cl 3p": 3, "O 2p": 2, "S 3p": 2, "H 1s": 1, "the rest": 10}}, "structure": {"cell": {"a": 5.26, "b": 8.195, "c": 13.822, "alpha": 93.25, "beta": 97.06, "gamma": 91.88}, "sites": [["C", "2i", -0.0013, 0.122, 0.1355], ["C", "2i", 0.0807, 0.7925, 0.154], ["C", "2i", 0.1013, 0.1263, 0.6056], ["C", "2i", 0.1139, 0.6548, 0.4155], ["C", "2i", 0.1394, 0.1595, 0.9024], ["C", "2i", 0.1794, 0.9939, 0.9107], ["C", "2i", 0.2223, 0.0752, 0.1902], ["C", "2i", 0.2618, 0.9091, 0.1991], ["C", "2i", 0.4078, 0.2021, 0.2423], ["H", "2i", 0.036, 0.7493, 0.872], ["H", "2i", 0.1414, -0.0017, 0.6097], ["H", "2i", 0.2268, 0.4958, 0.6135], ["H", "2i", 0.2666, 0.5705, 0.4285], ["H", "2i", 0.3016, 0.8903, 0.432], ["H", "2i", 0.349, 0.9553, 0.9544], ["H", "2i", 0.3913, 0.319, 0.2086], ["H", "2i", 0.4311, 0.8683, 0.2425], ["H", "2i", 0.393, 0.8334, 0.753], ["O", "2i", 0.0759, 0.2625, 0.3675], ["O", "2i", 0.4407, 0.0941, 0.4163], ["O", "2i", 0.4939, 0.6134, 0.5967], ["N", "2i", 0.1323, 0.3827, 0.6081], ["N", "2i", 0.1373, 0.8174, 0.4173], ["N", "2i", 0.2721, 0.2476, 0.6214], ["S", "2i", 0.3496, 0.2389, 0.3674], ["Cl", "2i", 0.1305, 0.588, 0.1699], ["Cl", "2i", 0.3588, 0.3024, 0.9638]], "relaxed_in": "r²SCAN+rVV10", "starting_structure": "a measured one from the Crystallography Open Database"}, "ground_state": {"method": "r²SCAN+rVV10", "program": "our DFT code", "energy_above_hull_meV_per_atom": 284, "magnetic_order": "none"}, "notes_on_the_results": {"notes": ["What a shell has below the lowest energy that is counted, as in the 2s bands of N, O and F, is left out, so its count can be short. That limit may run through a band here, so the marks and centres of H 1s and N 2p may depend on it.", "The remaining notes are on the crystal's structure and ground state.", "Its volume ends 6% smaller than in the measured structure from which it began. The calculation leaves out thermal and zero-point expansion."]}, "run_times": {"this_property": ["Our DFT code, r²SCAN+rVV10 single point with density of states (54 atoms, 45 k-points, 308-point k-mesh for the density of states): 1.7 min on 16 vCPUs (AMD EPYC)."]}}